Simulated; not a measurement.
{"formula": "CsYGeSe3", "space_group": "P2_1/m", "property": "Bader charges", "method": {"name": "r²SCAN+rVV10, with Bader's analysis of the density", "program": "our DFT code", "known_error": "In our tests on over 100 crystals, our DFT code's and VASP's mean charges of an element differed by 0.01 e in the median, and by about 0.3 e at most, in perchlorates, where our DFT code's match a calculation with all the electrons."}, "notes": ["Sites are numbered by element in the order of the structure's list, and are given only where an element's atoms differ by 0.05 e or more.", "A Bader charge is not an oxidation state: in a salt it's usually smaller, and in an alloy it also counts how the atoms share the space.", "Our own script averages the atoms' charges, and gives any maximum of the density on a bond between two like atoms of a non-metal or metalloid to those atoms.", "The remaining notes are on the crystal's structure and ground state.", "The gap in r²SCAN+rVV10 is typically 20 to 30% too narrow, by our tests."], "values": {"mean_charges_e": {"Cs": 0.8, "Y": 1.95, "Ge": 0.58, "Se": -1.11}, "charges_of_unlike_sites_e": {"Se1": -1.07, "Se2": -1.34, "Se3": -0.93}, "mean_basin_volumes_Å3": {"Cs": 37.4, "Y": 15.0, "Ge": 19.7, "Se": 37.7}}, "structure": {"cell": {"a": 9.073, "b": 4.038, "c": 11.424, "beta": 112.48}, "sites": [["Cs", "2e", 0.2323, 0.25, 0.2782], ["Y", "2e", 0.6322, 0.25, 0.1563], ["Ge", "2e", 0.1257, 0.25, 0.5578], ["Se", "2e", 0.1226, 0.25, 0.7708], ["Se", "2e", 0.6032, 0.25, 0.9014], ["Se", "2e", 0.6772, 0.25, 0.4207]], "relaxed_in": "r²SCAN+rVV10", "starting_structure": "a calculated one from the Alexandria database"}, "ground_state": {"method": "r²SCAN+rVV10", "program": "our DFT code", "energy_above_hull_meV_per_atom": 24, "magnetic_order": "none"}, "notes_on_the_results": {"notes": ["The basins leave out 4% of the cell, where the density is under 0.001 electrons per bohr³."]}, "run_times": {"this_property": ["Our DFT code, r²SCAN+rVV10 single point with Bader charges (12 atoms, 120 k-points): 8 s on 16 vCPUs (AMD EPYC)."]}}